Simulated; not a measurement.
{"formula": "CuAlTeS", "space_group": "Cc", "property": "point defect", "of": {"defect": "S vacancy"}, "method": {"name": "DD-RSH-CAM supercell at one k-point, with the atoms held where r²SCAN left them after a search in PBEsol, and corrected for its size", "program": "VASP 6.6.1, with our DFT code for the band gap and the permittivities, and pydefect 0.10.1 for the correction", "known_error": "Seven anion vacancies' levels were 0.2 eV from measured ones on average."}, "notes": ["Charges from +2 to −2 were calculated, in a supercell of 48 atoms whose images lie 10.5 Å apart. There, at one mean-value k-point, away from Γ, VASP relaxed 14 defect structures with PBEsol, and then, with r²SCAN, the best at each charge that the defect held. A relaxation stops, often at its first step in the second functional, once it is predicted to gain under 4 meV more in the first or 8 meV in the second, and that gain is counted. One that runs out of steps may have up to 50 meV left. The size correction (after Kumagai and Oba) uses a static permittivity of 9.3 to 9.8 by axis.", "Only the nearest neighbours are listed, so longer bonds may be left out.", "The remaining notes are on the crystal's structure and ground state.", "r²SCAN puts Cu's and Ag's filled d levels too high, so such a compound's gap is typically 0.6 to 1.1 eV too narrow, and can close."], "values": {"host_band_gap_eV": 2.98, "stable_charges": [2, 0, -1, -2], "transition_levels": [{"charges": "+2/0", "above_valence_band_eV": 0.51, "below_conduction_band_eV": 2.47}, {"charges": "0/-1", "above_valence_band_eV": 1.6, "below_conduction_band_eV": 1.38}, {"charges": "-1/-2", "above_valence_band_eV": 2.22, "below_conduction_band_eV": 0.76}]}, "structure": {"cell": {"a": 8.003, "b": 8.001, "c": 6.83, "beta": 124.73}, "sites": [["Cu", "4a", 0, 0.1511, 0], ["Al", "4a", 0.0449, 0.3941, 0.4986], ["Te", "4a", 0.148, 0.121, 0.7497], ["S", "4a", 0.15, 0.3788, 0.249]], "relaxed_in": "r²SCAN", "starting_structure": "a calculated one from the Open Quantum Materials Database"}, "ground_state": {"method": "r²SCAN", "program": "our DFT code", "energy_above_hull_meV_per_atom": 45, "magnetic_order": "none"}, "notes_on_the_results": {"notes": ["VASP then ran DD-RSH-CAM on five of the defect's structures and on the perfect cell, with the atoms held. Those are the states that were stable in r²SCAN or might become so, and the hybrid hasn't tested any other charge. The valence-band top is the perfect cell's highest level, moved by r²SCAN's step from its k-point to the true top, and the gap of 3.0 eV is DD-RSH-CAM's by our DFT code. These values leave out spin–orbit coupling, which narrows the ground state's gap by 0.02 eV. DD-RSH-CAM's share of exact exchange falls from 100% at short range to 13% at long range, which is the inverse of the crystal's electronic permittivity, and is half way between at 0.4 Å. In our tests DD-RSH-CAM gives Cu₂O its measured gap, but makes those of CuCl, CuBr and CuI 0.5 to 0.8 eV too wide.", "As the Fermi level rises through the gap, the defect's charge goes from +2 to 0, then −1, then −2. (+2/0) lies 0.51 eV above the valence-band top and 2.47 eV below the conduction-band bottom. It takes more than one electron at once (negative U), and there the charge +1 lies 1.05 eV higher. (0/−1) lies 1.60 eV above the valence-band top and 1.38 eV below the conduction-band bottom. (−1/−2) lies 2.22 eV above the valence-band top and 0.76 eV below the conduction-band bottom.", "Counting from the valence-band top, the study from r²SCAN's energies, in HSE06's gap of 2.5 eV, has (+2/0) at 0.13 eV; (0/−1) at 1.42 eV; (−1/−2) at 1.98 eV. That puts (+2/0) 2.35 eV, (0/−1) 1.06 eV and (−1/−2) 0.50 eV below HSE06's conduction-band bottom.", "At a charge of +2, one Al atom nearby moves 1.0 Å away from the site, and then has 1 S at 2.20 Å and 2 Te at 2.55 Å, while one other Al atom moves 0.8 Å away from the site. At a charge of 0, one Cu atom nearby moves 1.0 Å towards the site, and then has 1 Cu at 2.40 Å, 1 Al at 2.67 Å and 2 Te at 2.68 to 2.84 Å, while one other Cu atom moves 1.0 Å towards the site. At a charge of −1, with one unpaired electron and 63% of the atoms' spin on two Al, two Cu and one Te, one Cu atom nearby moves 1.2 Å towards the site, and then has 1 Cu at 2.39 Å, 2 Al at 2.48 to 2.53 Å and 1 Te at 2.67 Å, while one other Cu atom moves 1.0 Å towards the site. At a charge of −2, one Cu atom nearby moves 1.5 Å towards the site, and then has 2 Al at 2.34 to 2.43 Å, 1 Cu at 2.39 Å and 1 Te at 2.71 Å, while one other Cu atom moves 1.2 Å towards the site."]}, "run_times": {"this_property": ["Our DFT code, r²SCAN DFPT permittivity and Born charges with their ground state (8 atoms, 80 k-points, 288-point k-mesh for the density and further k-points of its own for the field's response): 57 s on 16 vCPUs (AMD EPYC).", "Our DFT code, RPA@r²SCAN dielectric matrix at one q-point with its ground state (8 atoms, 4 k-points, 750 empty bands, 150 eV screening cutoff): 12 s on 16 vCPUs (AMD EPYC).", "Our DFT code, DD-RSH-CAM single point (8 atoms, 60 k-points): 34 s on 16 vCPUs (AMD EPYC 9R45).", "Our DFT code, DD-RSH-CAM's screened stand-in single point with band energies (8 atoms, 60 k-points, bands at 2 k-points): 93 s on 16 vCPUs (Intel Xeon).", "Our DFT code, r²SCAN single point (8 atoms, 60 k-points): 6 s on 4 vCPUs (AMD EPYC 9R45).", "Our DFT code, HSE06 single point with band energies (8 atoms, 60 k-points, bands at 2 k-points): 96 s on 16 vCPUs (Intel Xeon).", "Our DFT code, r²SCAN single point with band energies (8 atoms, 5×5×5 k-mesh, bands at 4 k-points): 8 s on 4 vCPUs (AMD EPYC 9R45).", "Our DFT code, r²SCAN DFPT Γ-point phonons, permittivity and Born charges with their ground state (8 atoms, 80 k-points, 288-point k-mesh for the density and further k-points of its own for the field's response): 86 s on 16 vCPUs (AMD EPYC).", "pydefect, finite-size charge corrections, 19 runs: 2 to 3 s each on 4 vCPUs (AMD EPYC), summing to 43 s.", "Its runs, timed or not, include those on the perfect crystal, and the semilocal search for the defect's structures."]}}